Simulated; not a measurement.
{"material": "amorphous SiO₂/largely crystalline HfO₂ with an oxide layer of Bi, at 10.9×10¹⁴ cations/cm²", "family": "thinner and thicker dipole layers between amorphous silica and largely crystalline hafnia", "design": {"dopant": "Bi", "codopant": null, "share": 50, "cations": 12}, "added_cations_1e14_per_cm2": {"Bi": 10.88}, "method": "Learned potentials made this structure. NEP89 quenched the two films, and PET-MAD relaxed them, and then, with every mass set to 25 u, melted the middle of the stack at 5000 K, held it at 3200 K for 4.5 ps, cooled it to 1400 K in 9 ps and then to 100 K, and relaxed it. r²SCAN at 500 eV (PAW, Γ point, dipole correction) then relaxed it for up to 12 steps, towards 0.12 eV/Å. Atoms tagged 0 stayed where the potentials put them, and those tagged 2 moved as one body. The undoped stacks' and crystalline oxides' values were calculated beforehand in the DFT code, with the same PAW files. A threshold shift is the vacuum step of a blank, which is the same stack with a layer of HfO₂, less this stack's. The blank's layer has as many cations as this one. What HSE06 adds to the blank is taken from a blank with eight. No cell was tested for whether bonds still join the silica to the hafnia.", "check_against_measurements": "At this dose the method failed its check. With La, Al and Y, mean shifts from the blank were 0.37 V off, where predicting no shift gives 0.29, though the three came out in the measured order. From the stack with no layer, which wasn't the check's zero, they were 0.20 V off. The measured values were interpolated or scaled from other doses, and the other elements and quantities are unchecked at this one. No measured shift was compared for Bi.", "limits": "There is no silicon channel, gate metal or fixed charge, and the layer was put at the interface by hand. The potentials have no explicit long-range electrostatics. PET-MAD's energies favour large dipoles more than r²SCAN's do, so it probably exaggerates differences between layers. The slab's free faces can set its gap. The melt's height is fixed by an assumed volume for each oxide, which the added thickness mostly repeats.", "note": "This is one small glass. Its step scatters from glass to glass by 0.6 to 1.2 V, depending on the layer, so only the mean of many is a prediction. A state's shares are as the DFT code divides it among the atoms, and another division would give other shares.", "zero_of_the_shifts": "The blank only adds HfO₂ to HfO₂, which should shift nothing, yet its vacuum step lies 0.41 ± 0.05 V from that of the stack with no layer, for an unknown cause. So the zero of these shifts is unsure by about that much, and those from the blank were mostly more negative than the measured ones.", "threshold_shift_of_all_cells_V": {"mean": -0.987, "standard_error": 0.062, "cells": 127, "mean_from_the_stack_with_no_layer": -0.577}, "r2SCAN": {"vacuum_step_hafnia_less_silica_eV": -0.834, "slab_gap_eV": 3.098, "highest_filled_state_shares": {"Si": 0.0, "O": 0.78, "Hf": 0.04, "Bi": 0.18}, "lowest_empty_state_shares": {"Si": 0.02, "O": 0.45, "Hf": 0.0, "Bi": 0.52}, "threshold_shift_V": -1.417, "largest_force_left_eV_per_angstrom": 0.1, "dopants": {"Bi": {"effective_coordination_number": 3.9, "oxygen_bond_angstrom": 2.207, "share_of_its_oxygens_on_Si": 0.33, "share_of_its_oxygens_on_Hf": 0.58}}, "Si_O_Si_bridges": 41, "oxygens_on_one_Si": 13, "O_O_bonds": 0}, "structure_from_the_learned_potentials": {"cell_angstrom": [10.5, 10.5, 31.0], "elements": "Si O O O O Si Si O O O Si O Si O O Si Si O Si Si O O O O O O O Si O O Si O O O O O O O Si O Si Si O O Si O Si O O O O Si O O O O Si O O O Si O O Si O O Si O O Si Si Si O Hf Hf O O O O O O O O Hf O Hf O O O O O Hf O Hf O Hf O O O O O Hf Hf O O Hf Hf O O O O O Hf Hf O O O O Hf Hf O O O O Hf Hf O O O O Hf Hf O O Hf Hf O Hf Hf O O O Hf O Bi O O Bi Bi O O O O Bi O Bi O O O Bi Bi O O Bi O O Bi Bi O Bi O O O Bi", "tags": "000001011011011100101010101100101100001101100101011011011110000110100100221222121111112221212121122121112212111222111122122112111222222112212211111111111111111111111111111111", "positions_angstrom": [[2.89, 8.423, 5.689], [7.888, 6.806, 6.038], [8.286, 2.009, 7.016], [9.665, 8.575, 5.541], [4.387, 8.602, 5.114], [9.842, 3.579, 13.954], [6.776, 9.222, 8.571], [4.503, 10.144, 10.011], [0.554, 4.337, 13.108], [8.072, 8.752, 7.707], [10.01, 0.585, 14.769], [9.748, 6.057, 11.686], [1.938, 3.24, 6.756], [6.929, 0.214, 9.226], [7.485, 5.84, 13.228], [8.224, 6.595, 11.97], [1.843, 8.073, 8.23], [3.144, 2.26, 6.277], [8.472, 8.728, 14.0], [1.388, 6.0, 6.231], [5.524, 1.973, 10.59], [4.971, 0.527, 5.524], [9.891, 0.7, 16.354], [1.742, 9.541, 5.332], [0.1, 10.444, 11.002], [8.966, 5.626, 8.226], [8.357, 8.133, 12.478], [6.991, 4.276, 13.286], [0.643, 9.047, 7.689], [0.4, 2.81, 6.452], [0.49, 0.941, 9.923], [2.182, 4.626, 5.994], [2.535, 8.961, 12.447], [8.422, 3.473, 13.11], [7.006, 9.18, 5.279], [5.868, 2.868, 5.968], [1.496, 6.551, 7.763], [10.315, 5.756, 5.934], [2.51, 7.828, 11.288], [6.276, 8.24, 9.722], [8.16, 8.385, 6.113], [4.718, 2.993, 11.549], [3.474, 0.098, 14.72], [10.125, 0.452, 6.062], [8.85, 5.644, 6.602], [1.727, 1.906, 10.287], [0.329, 9.528, 6.152], [1.846, 8.202, 9.838], [4.987, 1.571, 8.028], [10.378, 2.015, 14.061], [1.826, 6.497, 11.961], [9.874, 1.693, 7.033], [0.839, 10.175, 14.408], [3.94, 2.324, 12.773], [2.157, 7.042, 5.254], [7.082, 8.509, 14.829], [5.133, 8.782, 10.741], [3.609, 3.754, 10.564], [8.769, 10.337, 14.026], [5.635, 9.435, 7.444], [4.702, 1.822, 6.435], [6.578, 3.609, 8.33], [3.113, 8.473, 7.306], [0.675, 5.352, 11.846], [7.423, 6.146, 10.652], [1.97, 3.516, 8.341], [2.157, 3.468, 9.926], [10.328, 1.296, 8.518], [8.047, 4.34, 6.138], [5.447, 0.886, 9.42], [7.188, 3.207, 6.86], [5.518, 9.542, 5.831], [3.447, 2.067, 24.058], [10.446, 0.596, 25.451], [3.394, 9.827, 21.67], [6.943, 2.066, 24.063], [5.192, 4.554, 25.828], [5.198, 6.995, 25.879], [5.716, 0.339, 16.856], [5.199, 9.803, 25.824], [2.429, 4.78, 16.71], [9.638, 7.911, 14.794], [8.672, 8.657, 22.258], [5.061, 2.09, 20.62], [9.044, 5.728, 20.894], [10.464, 4.621, 21.783], [10.444, 4.594, 23.871], [10.441, 7.318, 24.066], [10.452, 9.845, 23.867], [8.475, 3.61, 18.418], [1.699, 9.8, 25.822], [10.175, 9.967, 18.024], [3.444, 4.595, 23.873], [3.374, 4.859, 21.731], [10.445, 2.069, 24.065], [6.849, 9.523, 17.952], [1.674, 8.66, 22.253], [3.445, 7.315, 24.068], [8.693, 4.554, 25.827], [7.011, 2.704, 20.615], [6.949, 7.314, 24.06], [1.725, 2.06, 20.314], [6.913, 4.487, 21.672], [6.622, 9.33, 19.881], [1.699, 1.742, 25.875], [3.448, 0.596, 25.45], [3.724, 4.06, 18.213], [8.691, 6.998, 25.886], [0.107, 1.058, 19.226], [8.631, 8.837, 17.617], [8.72, 3.55, 22.276], [3.451, 9.84, 23.868], [6.945, 5.848, 25.455], [8.693, 3.184, 24.353], [5.262, 2.635, 18.617], [0.238, 5.502, 18.394], [7.894, 0.953, 18.448], [1.113, 8.925, 17.098], [6.944, 0.598, 25.454], [8.694, 8.434, 24.351], [3.464, 0.812, 20.198], [1.692, 4.55, 25.827], [8.699, 9.807, 25.819], [5.216, 8.634, 22.172], [8.85, 2.077, 19.933], [1.694, 8.431, 24.351], [6.642, 5.323, 19.879], [8.73, 0.535, 21.287], [5.109, 5.859, 21.882], [5.193, 1.747, 25.881], [5.194, 3.186, 24.353], [5.198, 8.432, 24.352], [1.689, 6.992, 25.881], [6.946, 9.844, 23.87], [10.44, 5.846, 25.456], [7.016, 9.853, 21.774], [1.602, 5.894, 21.379], [1.696, 3.184, 24.351], [3.442, 5.846, 25.458], [6.264, 4.006, 14.683], [8.693, 1.747, 25.88], [6.946, 4.592, 23.872], [10.433, 9.696, 21.689], [5.104, 4.938, 16.895], [1.666, 7.165, 19.554], [3.448, 3.401, 20.327], [5.869, 7.832, 17.521], [8.568, 5.758, 18.849], [1.15, 8.192, 15.164], [5.698, 9.17, 12.19], [5.933, 3.986, 12.06], [4.125, 2.645, 16.266], [3.577, 5.734, 19.5], [8.076, 4.413, 9.653], [0.012, 3.278, 20.297], [0.518, 3.786, 17.19], [5.392, 0.598, 21.86], [1.428, 0.591, 21.654], [1.743, 3.403, 22.204], [6.529, 6.39, 16.094], [3.61, 0.738, 16.79], [2.228, 2.628, 18.334], [9.685, 4.28, 15.368], [5.242, 7.208, 20.155], [4.063, 7.564, 10.891], [5.148, 3.404, 22.211], [4.038, 4.398, 15.016], [5.044, 8.773, 14.142], [3.342, 8.481, 20.175], [6.833, 2.45, 17.197], [0.075, 8.896, 19.83], [4.886, 6.667, 14.784], [1.021, 4.44, 10.545], [2.362, 0.607, 12.966]]}, "structure_after_r2SCAN": {"cell_angstrom": [10.5, 10.5, 31.0], "elements": "Si O O O O Si Si O O O Si O Si O O Si Si O Si Si O O O O O O O Si O O Si O O O O O O O Si O Si Si O O Si O Si O O O O Si O O O O Si O O O Si O O Si O O Si O O Si Si Si O Hf Hf O O O O O O O O Hf O Hf O O O O O Hf O Hf O Hf O O O O O Hf Hf O O Hf Hf O O O O O Hf Hf O O O O Hf Hf O O O O Hf Hf O O O O Hf Hf O O Hf Hf O Hf Hf O O O Hf O Bi O O Bi Bi O O O O Bi O Bi O O O Bi Bi O O Bi O O Bi Bi O Bi O O O Bi", "tags": "000001011011011100101010101100101100001101100101011011011110000110100100221222121111112221212121122121112212111222111122122112111222222112212211111111111111111111111111111111", "positions_angstrom": [[2.89, 8.423, 5.689], [7.888, 6.806, 6.038], [8.286, 2.009, 7.016], [9.665, 8.575, 5.541], [4.387, 8.602, 5.114], [9.689, 3.57, 13.823], [6.776, 9.222, 8.571], [4.434, 10.091, 9.941], [0.414, 4.362, 13.039], [8.072, 8.752, 7.707], [9.869, 0.569, 14.545], [9.692, 6.118, 11.568], [1.938, 3.24, 6.756], [6.886, 0.216, 9.244], [7.439, 5.851, 13.093], [8.155, 6.62, 11.829], [1.843, 8.073, 8.23], [3.144, 2.26, 6.277], [8.446, 8.69, 13.827], [1.388, 6.0, 6.231], [5.34, 1.908, 10.611], [4.971, 0.527, 5.524], [9.784, 0.623, 16.134], [1.742, 9.541, 5.332], [0.137, 10.424, 10.992], [8.966, 5.626, 8.226], [8.229, 8.164, 12.288], [6.9, 4.308, 13.09], [0.643, 9.047, 7.689], [0.4, 2.81, 6.452], [0.473, 0.956, 9.931], [2.182, 4.626, 5.994], [2.445, 8.893, 12.42], [8.308, 3.472, 12.925], [7.006, 9.18, 5.279], [5.868, 2.868, 5.968], [1.496, 6.551, 7.763], [10.315, 5.756, 5.934], [2.491, 7.768, 11.264], [6.267, 8.252, 9.731], [8.16, 8.385, 6.113], [4.647, 3.066, 11.491], [3.143, -0.109, 14.694], [10.125, 0.452, 6.062], [8.85, 5.644, 6.602], [1.659, 1.962, 10.321], [0.329, 9.528, 6.152], [1.83, 8.173, 9.829], [4.987, 1.571, 8.028], [10.229, 2.019, 13.888], [1.795, 6.449, 11.94], [9.874, 1.693, 7.033], [0.669, 10.179, 14.077], [3.896, 2.566, 12.81], [2.157, 7.042, 5.254], [7.139, 8.381, 14.739], [5.09, 8.771, 10.728], [3.546, 3.824, 10.514], [8.611, 10.323, 13.841], [5.635, 9.435, 7.444], [4.702, 1.822, 6.435], [6.578, 3.609, 8.33], [3.113, 8.473, 7.306], [0.585, 5.376, 11.786], [7.368, 6.125, 10.519], [1.97, 3.516, 8.341], [2.094, 3.508, 9.92], [10.328, 1.296, 8.518], [8.047, 4.34, 6.138], [5.383, 0.851, 9.419], [7.188, 3.207, 6.86], [5.518, 9.542, 5.831], [3.226, 1.752, 23.68], [10.225, 0.282, 25.073], [3.18, 9.58, 21.325], [6.721, 1.752, 23.685], [4.97, 4.239, 25.45], [4.976, 6.681, 25.501], [5.634, 0.188, 16.475], [4.977, 9.489, 25.446], [2.133, 4.628, 16.564], [9.709, 7.908, 14.472], [8.456, 8.388, 21.868], [4.833, 1.818, 20.274], [8.636, 5.427, 20.699], [10.25, 4.404, 21.424], [10.222, 4.28, 23.493], [10.22, 7.003, 23.688], [10.231, 9.531, 23.489], [8.281, 3.434, 18.177], [1.478, 9.486, 25.444], [10.032, 9.798, 17.754], [3.223, 4.281, 23.494], [3.178, 4.606, 21.375], [10.223, 1.755, 23.687], [6.716, 9.365, 17.614], [1.451, 8.377, 21.871], [3.224, 7.001, 23.69], [8.471, 4.24, 25.449], [6.753, 2.432, 20.254], [6.728, 6.999, 23.682], [1.529, 1.806, 20.022], [6.7, 4.232, 21.296], [6.392, 9.182, 19.527], [1.478, 1.428, 25.496], [3.226, 0.282, 25.071], [3.503, 3.871, 17.885], [8.47, 6.684, 25.508], [-0.106, 0.796, 19.072], [8.503, 8.658, 17.341], [8.543, 3.152, 21.826], [3.23, 9.526, 23.49], [6.724, 5.533, 25.077], [8.472, 2.87, 23.975], [5.002, 2.297, 18.217], [-0.073, 5.354, 18.234], [7.747, 0.787, 18.171], [1.065, 8.926, 16.842], [6.723, 0.284, 25.076], [8.473, 8.119, 23.973], [3.238, 0.546, 19.83], [1.471, 4.236, 25.449], [8.478, 9.492, 25.441], [5.022, 8.353, 21.812], [8.662, 1.905, 19.759], [1.473, 8.117, 23.973], [6.327, 4.982, 19.491], [8.516, 0.3, 21.018], [4.909, 5.607, 21.554], [4.971, 1.433, 25.503], [4.973, 2.872, 23.975], [4.977, 8.118, 23.974], [1.467, 6.678, 25.502], [6.724, 9.529, 23.492], [10.219, 5.532, 25.078], [6.821, 9.624, 21.428], [1.36, 5.645, 21.009], [1.474, 2.87, 23.973], [3.221, 5.531, 25.08], [6.076, 4.016, 14.429], [8.472, 1.432, 25.502], [6.725, 4.277, 23.494], [10.23, 9.454, 21.335], [4.85, 4.821, 16.634], [1.486, 6.939, 19.182], [3.244, 3.15, 19.968], [5.638, 7.749, 17.175], [8.278, 5.588, 18.604], [1.222, 8.234, 14.882], [5.574, 9.227, 12.177], [5.92, 4.047, 11.81], [3.802, 2.528, 15.916], [3.372, 5.499, 19.227], [8.084, 4.386, 9.631], [-0.144, 3.105, 19.91], [0.25, 3.621, 17.036], [5.14, 0.333, 21.529], [1.277, 0.331, 21.371], [1.522, 3.139, 21.835], [6.326, 6.226, 15.85], [3.465, 0.661, 16.743], [2.044, 2.313, 17.997], [9.452, 4.214, 15.251], [5.042, 6.992, 19.848], [4.042, 7.53, 10.869], [4.906, 3.139, 21.845], [3.83, 4.239, 14.698], [5.103, 8.862, 14.209], [3.18, 8.237, 19.835], [6.735, 2.253, 16.938], [-0.11, 8.621, 19.495], [4.801, 6.742, 14.492], [0.932, 4.472, 10.483], [2.292, 0.501, 12.875]]}, "run_times": ["melt and quench of 2 cells with the learned potential PET-MAD, 64 runs (174 atoms): 2,103 to 5,799 s each on 4 vCPUs (AMD EPYC, Intel Xeon).", "r²SCAN relaxation, 127 runs (174 atoms): 125 to 728 s each on 16 vCPUs (AMD EPYC, Intel Xeon).", "HSE06 single point, 4 runs (174 atoms): 515 to 901 s each on 16 vCPUs (AMD EPYC)."]}